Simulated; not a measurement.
{"formula": "Sr2CrN3", "space_group": "P-1", "property": "point defect", "of": {"defect": "P on N's site", "site": ["N", "2i", 0.1327, 0.3542, 0.7372]}, "method": {"name": "r²SCAN supercell at one k-point, searched from several starting structures in PBEsol, corrected for its size, and set against HSE06's band edges", "program": "VASP 6.6.1, with our DFT code for the band edges and the permittivity, and pydefect 0.10.1 for the correction", "known_error": "This sort of defect wasn't checked systematically, but donors' levels deeper than 0.1 eV were 0.4 eV from measured ones on average, and anion vacancies' 0.6 eV; formation energies were 0.5 eV off for Schottky and Frenkel pairs, nearly all in halides, and a like calculation of neutral oxygen vacancies was 0.8 eV off."}, "notes": ["N₂ is taken as no richer than at 1000 K and 1 bar, and all else is at 0 K.", "An electron that might trap itself beside it wasn't sought. Only the nearest neighbours are listed, so longer bonds may be left out."], "caution": "Some of these results are doubtful; see the notes after them.", "values": {"host_band_gap_eV": 1.95, "stable_charges": [0, -1], "transition_levels": [{"charges": "0/-1", "above_valence_band_eV": 1.49, "below_conduction_band_eV": 0.46}], "formation_energy_with_fermi_level_at_valence_band_top_eV": {"0": 1.47, "-1": 2.96}, "formation_energy_with_fermi_level_in_mid_gap_eV": 1.47, "growth_for_these_energies": {"favours_the_defect": "most", "chemical_potentials_from_elements_at_0_K_eV": {"P": -1.27, "N": -1.12}, "in_equilibrium_with": ["solid CrN from the Materials Project", "solid Sr₅P₄ (structure by analogy)", "solid Sr₂PN₃ (structure by analogy)"]}, "unpaired_electrons": {"0": 0, "-1": 1}, "capture_of_a_carrier": {"charge_before": -1, "captures": "hole", "zero_phonon_line_eV": 1.49, "relaxation_energy_eV": 0.33, "mean_phonon_energy_meV": 63, "huang_rhys_factor": 5.2, "classical_barrier_to_nonradiative_capture_eV": 1.04, "emission_peak_if_radiative_eV": 1.17, "emission_width_at_300_K_eV": 0.37}}, "structure": {"cell": {"a": 5.716, "b": 5.952, "c": 6.644, "alpha": 72.94, "beta": 67.99, "gamma": 64.38}, "sites": [["Sr", "2i", 0.0839, 0.1851, 0.1699], ["Sr", "2i", 0.3416, 0.557, 0.3032], ["Cr", "2i", 0.3617, 0.0575, 0.6819], ["N", "2i", 0.1327, 0.3542, 0.7372], ["N", "2i", 0.3089, 0.9163, 0.4923], ["N", "2i", 0.4003, 0.8377, 0.909]], "relaxed_in": "r²SCAN", "starting_structure": "a measured one from the Crystallography Open Database"}, "ground_state": {"method": "r²SCAN", "program": "our DFT code", "energy_above_hull_meV_per_atom": 0, "magnetic_order": "none"}, "notes_on_the_results": {"notes": ["Charges from +2 to −2 were calculated, in a supercell of 60 atoms whose images lie 9.5 Å apart. There, at one mean-value k-point, away from Γ, VASP relaxed 14 defect structures with PBEsol, and then, with r²SCAN, the best at each charge that the defect held. A relaxation stops, often at its first step in the second functional, once it is predicted to gain under 4 meV more in the first or 8 meV in the second, and that gain is counted. One that runs out of steps may have up to 50 meV left. The size correction (after Kumagai and Oba) uses a static permittivity of 14.7 to 16.5 by axis. Of three sites it is on the one that is lowest at a charge of 0, by 0.07 and 0.43 eV in PBEsol. Its other charges were started only there, and on another site its levels may differ.", "Aligned by the mean electrostatic potential, HSE06's valence-band top lies 0.69 eV below r²SCAN's, and its conduction-band bottom 0.34 eV above r²SCAN's, whose gap is 0.93 eV with the supercell's settings. Unless it is said below, a deep level stays put while those edges move, so its depth changes by that edge's shift.", "At a charge of 0, it has 1 Cr at 2.13 Å, where N had 1 Cr at 1.73 Å. At a charge of −1, with one unpaired electron and 69% of the atoms' spin on one Cr, it has 1 Cr at 2.18 Å, where N had 1 Cr at 1.73 Å. At a charge of +1 the defect has the localised hole. It is shared by two Cr that were already bonded, and hold 38% of its orbital each. Their bond lengthens from 2.46 to 2.50 Å. The first Cr's 4 bonds to N, of 1.69 to 1.88 Å, shorten by 0.02 Å.", "At a charge of −1 the defect can capture a hole from the valence-band top, which frees 1.49 eV. The atoms then move, by 1.3 amu^½ Å in mass-weighted distance, and give 0.33 eV to phonons, so the emission peaks at 1.17 eV. Of that relaxation, 0.17 eV is the correction for the cell's size, mostly for the ions' polarisation beyond it. The motion and its forces are only those within the cell. By the forces that set off that motion, the phonons' mean energy is 63 meV, and so the Huang–Rhys factor is 5.2. That makes the band 0.34 eV wide at half its height in the cold, and 0.37 eV at 300 K. The two states' parabolas cross 1.0 eV up, which is the classical barrier to capture without light. Any error in HSE06's gap passes into these energies. Stiff modes rule the phonons' mean energy, so the Huang–Rhys factor is a lower bound. The hole is taken from its band's edge, though by this method it first traps itself in this crystal, by 0.28 eV, which would lower the zero-phonon line by as much. In our tests in GaN, this method's emission peaks were 0.15 to 0.9 eV too low.", "A hole traps itself beside it by 0.31 eV, and in the perfect crystal by 0.28 eV, so the defect hardly binds it, and the energy and levels at a charge of +1 aren't counted.", "These numbers aren't settled, and are only for information. With the Fermi level at the valence-band top, the formation energy came out at 1.16 eV at a charge of +1. A localised carrier's energy is from an orbital of the distorted cell without it, and moves with its band edge from r²SCAN to HSE06. Counted from the valence-band top, the runs put the level (+1/0) at 0.31 eV.", "The remaining notes are on the crystal's structure and ground state.", "At its size, the gap in r²SCAN is typically 20 to 40% too narrow, by our tests, and can be under half the real one."]}, "run_times": {"this_property": ["Our DFT code, r²SCAN single point (12 atoms, 48 k-points): 9 s on 4 vCPUs (AMD EPYC).", "Our DFT code, HSE06 single point with band energies (12 atoms, 100 k-points, bands at 6 k-points): 2.6 min on 16 vCPUs (AMD EPYC).", "Our DFT code, r²SCAN single point with band energies (12 atoms, 100 k-points, bands at 4 k-points): 16 s on 4 vCPUs (AMD EPYC).", "Our DFT code, r²SCAN DFPT Γ-point phonons, permittivity and Born charges with their ground state (12 atoms, 120 k-points, further k-points of its own for the field's response): 59 s on 16 vCPUs (AMD EPYC).", "pydefect, finite-size charge corrections, 25 runs: 2 to 5 s each on 4 vCPUs (Intel Xeon), summing to 69 s.", "Its runs, timed or not, include those on the perfect crystal, and any on an element, but not those behind its hull of competing phases."]}}